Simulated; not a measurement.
{"formula": "Ho3CuSiS7", "space_group": "P6_3", "property": "Raman spectrum", "method": {"name": "harmonic modes at Γ, from force constants, Born charges and Raman tensors by perturbation theory in r²SCAN, with Placzek's formula for a powder's areas at 532 nm and 300 K, off resonance", "program": "Our DFT code, with our own scripts for the modes, their symmetries and their areas", "known_error": "In our tests on 40 insulators, half of 110 measured Raman lines were met within 1.4%, and nine in ten within 7%; the line of largest area was the one that is measured strongest in 8 of 10 crystals (whose spectra we took from memory), and no efficiency was set against a measured one."}, "notes": ["Strongest means of largest area. Widths aren't calculated, and a narrow line may stand taller.", "Only a few kinds of bond are examined in naming a mode's motion, so it may also stretch others.", "Copper's filled 3d levels lie too high in r²SCAN, which often makes the gap far too narrow, so the electrons' response may be several times too large.", "Our tests of these vibrations against measurement had no crystal with a partly filled 4f shell in the core.", "Stability away from Γ wasn't calculated.", "The remaining notes are on the crystal's structure and ground state.", "Ho is calculated as trivalent, with its 4f electrons held in the core, so their moment and levels are left out. Its PAW file is pslibrary's, regenerated with an added f projector that was set by agreement with VASP.", "r²SCAN puts Cu's and Ag's filled d levels too high, so such a compound's gap is typically 0.6 to 1.1 eV too narrow, and can close."], "caution": "Some of these results are doubtful; see the notes after them.", "values": {"lines_allowed_by_symmetry": 34, "strongest_line_cm-1": 402, "strongest_line_percent_of_area": 33, "strongest_line_efficiency_1e-9_per_cm_per_sr": 490, "total_efficiency_1e-9_per_cm_per_sr": 1500, "lines": [{"frequency_cm-1": 48, "symmetry": "A", "area_percent_of_strongest": null, "kinetic_energy_and_motion": "Ho 82%"}, {"frequency_cm-1": 71, "symmetry": "A", "area_percent_of_strongest": 8, "kinetic_energy_and_motion": "Cu 78%, Ho 17%"}, {"frequency_cm-1": 76, "symmetry": "E1", "area_percent_of_strongest": "<1", "kinetic_energy_and_motion": "Ho 94%"}, {"frequency_cm-1": 76, "symmetry": "E2", "area_percent_of_strongest": 5, "kinetic_energy_and_motion": "Ho 94%"}, {"frequency_cm-1": 85, "symmetry": "E2", "area_percent_of_strongest": "<1", "kinetic_energy_and_motion": "Ho 88%"}, {"frequency_cm-1": 103, "symmetry": "E1", "area_percent_of_strongest": "<1", "kinetic_energy_and_motion": "Ho 83%"}, {"frequency_cm-1": 103, "symmetry": "E2", "area_percent_of_strongest": 1, "kinetic_energy_and_motion": "Ho 94%"}, {"frequency_cm-1": 118, "symmetry": "E2", "area_percent_of_strongest": "<1", "kinetic_energy_and_motion": "Cu 60%, S 33%"}, {"frequency_cm-1": 130, "symmetry": "E1", "area_percent_of_strongest": 10, "kinetic_energy_and_motion": "Cu 47%, Ho 28%, S 24%"}, {"frequency_cm-1": 137, "symmetry": "E1", "area_percent_of_strongest": 13, "kinetic_energy_and_motion": "S 59%, Si 21%, Ho 17%"}, {"frequency_cm-1": 139, "symmetry": "A", "area_percent_of_strongest": 30, "kinetic_energy_and_motion": "Ho 75%, S 21%"}, {"frequency_cm-1": 152, "symmetry": "A", "area_percent_of_strongest": 7, "kinetic_energy_and_motion": "S 60%, Ho 29%"}, {"frequency_cm-1": 158, "symmetry": "E2", "area_percent_of_strongest": 4, "kinetic_energy_and_motion": "S 60%, Si 26%"}, {"frequency_cm-1": 173, "symmetry": "A", "area_percent_of_strongest": 8, "kinetic_energy_and_motion": "S 67%, Ho 25%"}, {"frequency_cm-1": 177, "symmetry": "E1", "area_percent_of_strongest": 24, "kinetic_energy_and_motion": "S 90%"}, {"frequency_cm-1": 188, "symmetry": "E2", "area_percent_of_strongest": "<1", "kinetic_energy_and_motion": "S 95%"}, {"frequency_cm-1": 204, "symmetry": "E1", "area_percent_of_strongest": 3, "kinetic_energy_and_motion": "S 95%"}, {"frequency_cm-1": 222, "symmetry": "A", "area_percent_of_strongest": 3, "kinetic_energy_and_motion": "S 89%"}, {"frequency_cm-1": 224, "symmetry": "E2", "area_percent_of_strongest": 5, "kinetic_energy_and_motion": "S 97%"}, {"frequency_cm-1": 233, "symmetry": "E2", "area_percent_of_strongest": 1, "kinetic_energy_and_motion": "S 95%"}, {"frequency_cm-1": 233, "symmetry": "E1", "area_percent_of_strongest": 33, "kinetic_energy_and_motion": "S 95%"}, {"frequency_cm-1": 243, "symmetry": "A", "area_percent_of_strongest": "<1", "kinetic_energy_and_motion": "S 96%"}, {"frequency_cm-1": 259, "symmetry": "E1", "area_percent_of_strongest": 3, "kinetic_energy_and_motion": "S 83%"}, {"frequency_cm-1": 265, "symmetry": "E2", "area_percent_of_strongest": 2, "kinetic_energy_and_motion": "S 93%"}, {"frequency_cm-1": 295, "symmetry": "A", "area_percent_of_strongest": 3, "kinetic_energy_and_motion": "S 84%, Si 16%"}, {"frequency_cm-1": 296, "symmetry": "E2", "area_percent_of_strongest": 6, "kinetic_energy_and_motion": "S 91%"}, {"frequency_cm-1": 306, "symmetry": "E1", "area_percent_of_strongest": 2, "kinetic_energy_and_motion": "S 97%"}, {"frequency_cm-1": 331, "symmetry": "A", "area_percent_of_strongest": 4, "kinetic_energy_and_motion": "S 98%; stretches Cu–S"}, {"frequency_cm-1": 339, "symmetry": "E2", "area_percent_of_strongest": 11, "kinetic_energy_and_motion": "S 78%, Cu 22%; stretches Cu–S"}, {"frequency_cm-1": 343, "symmetry": "E1", "area_percent_of_strongest": 5, "kinetic_energy_and_motion": "S 77%, Cu 22%; stretches Cu–S"}, {"frequency_cm-1": 402, "symmetry": "A", "area_percent_of_strongest": 100, "kinetic_energy_and_motion": "S 100%"}, {"frequency_cm-1": 504, "symmetry": "E1", "area_percent_of_strongest": 1, "kinetic_energy_and_motion": "Si 60%, S 40%; stretches Si–S"}, {"frequency_cm-1": 523, "symmetry": "E2", "area_percent_of_strongest": 3, "kinetic_energy_and_motion": "Si 60%, S 40%; stretches Si–S"}, {"frequency_cm-1": 556, "symmetry": "A", "area_percent_of_strongest": 2, "kinetic_energy_and_motion": "Si 60%, S 40%; stretches Si–S"}], "optical_modes_by_where_symmetry_allows_them": {"Raman": "12E2", "Raman and infrared": "11A + 11E1", "neither Raman nor infrared": "12B"}, "mean_electronic_permittivity": 6.9}, "structure": {"cell": {"a": 9.817, "c": 5.685}, "sites": [["Ho", "6c", 0.1303, 0.3576, 0], ["Cu", "2a", 0, 0, 0.4515], ["Si", "2b", "1/3", "2/3", 0.5892], ["S", "2b", "1/3", "2/3", 0.2197], ["S", "6c", 0.0958, 0.2579, 0.4687], ["S", "6c", 0.1058, 0.5824, 0.7388]], "relaxed_in": "r²SCAN", "starting_structure": "a calculated one from the Materials Project"}, "ground_state": {"method": "r²SCAN", "program": "our DFT code", "energy_above_hull_meV_per_atom": 0, "magnetic_order_without_4f_moments": "none"}, "notes_on_the_results": {"notes": ["Its lines under 50 cm⁻¹ aren't counted among the strongest, in the shares or in the efficiencies. They lie close to the laser's own line, and their areas go nearly as the inverse square of an unsure frequency. As calculated, and in percent of the strongest line above 50 cm⁻¹, the area is 4 at 48 cm⁻¹.", "In the vibration at 402 cm⁻¹, with the largest move of an atom taken as 0.1 Å, the first-order changes of length include +0.09 to +0.10 Å for Si–S (2.10 to 2.13 Å long, and changing most at 2.13) and −0.06 to +0.01 Å for Ho–S (2.74 to 3.14 Å long, and changing most at 2.99).", "For the three strongest lines above 50 cm⁻¹, the sites with at least 15% of the kinetic energy are: S3 (76%) and S1 (24%) in the A line at 402 cm⁻¹; S3 (56%) and S2 (24%) in the E1 line at 233 cm⁻¹; Ho (75%) in the A line at 139 cm⁻¹. An element's sites are numbered in the structure's order.", "With a least direct gap of only 2.33 eV in r²SCAN, the Raman strengths are rough, and in our test a gap of 1.2 eV gave ZnO the wrong strongest line. They grow fast as a gap narrows, so any error in the gap shows in them, and a laser of 2.33 eV that is near the real gap, or above it, gives other strengths, by resonance.", "Polar modes are given at their transverse frequencies, with only the Raman area that is scattered within about 15 cm⁻¹ of those. Their longitudinal and oblique waves scatter at other frequencies, up to 574 cm⁻¹, and are left out of the lines, the total and the shares."]}, "run_times": {"this_property": ["Our DFT code, r²SCAN DFPT Γ-point phonons, permittivity and Born charges with their ground state (24 atoms, 45 k-points, 288-point k-mesh for the field's response in a reduced basis): 18 min on 16 vCPUs (AMD EPYC).", "Our DFT code, r²SCAN DFPT Raman tensors and χ⁽²⁾ with their ground state (24 atoms, 36 k-points, 288-point k-mesh for the field's response in a reduced basis): 74 min on 16 vCPUs (AMD EPYC).", "Together these used 24 vCPU-hours."]}}